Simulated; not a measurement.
{"formula": "Mg6VH16", "space_group": "Fm-3m", "property": "magnetic ground state among collinear orders", "method": {"name": "r²SCAN", "program": "dft", "known_error": "On metals of V to Ni other than oxides and halides in our tests, it told rightly whether a magnet has a net moment or is an antiferromagnet in 82 of 96, made strong magnets' net moments 14% too large on average, and gave moments to 13 of 22 that have no magnetic order. Its competing phases and elements may have used one too. Put on one zero, their energies agreed within 0.13 meV per atom in nine of ten, but about one magnetic run in fifty ended in another state."}, "notes": ["The moments are spins alone, and a site's is that within a sphere whose radius is about 0.4 of its atom's shortest bond.", "A label such as H1 counts that element's sites, in the structure's order.", "r²SCAN can give a metal moments that are too large, or that the real one lacks, and can choose the wrong order."], "caution": "Some of these results are doubtful; see the notes after them.", "structure": {"cell": {"a": 9.347}, "sites": [["Mg", "24d", 0, 0.25, 0.25], ["V", "4a", 0, 0, 0], ["H", "32f", 0.1099, 0.1099, 0.1099], ["H", "32f", 0.3565, 0.3565, 0.3565]], "relaxed_in": "r²SCAN", "starting_structure": "a calculated one from the Materials Project"}, "values": {"magnetic_order": "antiferromagnetic", "kind_of_order_is_decided_in_this_method": true, "net_moment_μB_per_formula_unit": 0.0, "site_moments_μB": {"V": [1.21, -1.21], "H1": [0.05, -0.05]}, "list_of_orders": [{"order": "the ground state's order (spins opposed in 2/3 of the V–V pairs at 6.61 Å)", "energy_meV_per_magnetic_atom": -29}, {"order": "spins opposed in half of the V–V pairs at 6.61 Å", "energy_meV_per_magnetic_atom": -10.8}, {"order": "parallel spins", "energy_meV_per_magnetic_atom": 0}, {"order": "no moments", "energy_meV_per_magnetic_atom": 1134}]}, "ground_state": {"method": "r²SCAN", "program": "dft", "energy_above_hull_meV_per_atom": 88}, "notes_on_the_results": {"notes": ["By their coarse meshes of k-points, the list's energies can be several meV off.", "Spins are opposed in 2/3 of the V–V pairs at 6.61 Å and in none at 9.35 Å. The spins form alternating (100) layers, 4.7 Å apart. With its spins parallel, the net moment is 1.74 μB per formula unit, which counts the spin outside the spheres too.", "This is the lowest state found from four collinear starts. The list's distances and energies, per V, are from rougher runs with fewer k-points, on the structure relaxed from parallel spins. With the full k-points, and relaxed only where that promised a gain, this state lies 26 meV per V below parallel spins. Relaxing this order promised next to no gain, so its structure is the one to which the parallel start relaxed.", "The ground state's Fermi level lies about 0.7 eV above a gap of about 0.4 eV, with 2 electrons between them for every 46 atoms, and about 1.9 eV below a gap of about 0.6 eV, with 6 holes between them for every 46 atoms."]}}